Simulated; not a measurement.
{"formula": "Y3Si6N11", "space_group": "P4bm", "property": "relaxed structure and formation energy", "method": {"name": "r²SCAN", "program": "dft", "known_error": "On compounds other than oxides and halides in our tests, it missed measured formation enthalpies by 0.06 eV per atom and volumes by 1.6% on average. Its competing phases and elements may have used any of our builds. Put on one zero, their energies agreed within 0.13 meV per atom in nine of ten, but about one magnetic run in fifty ended in another state."}, "notes": ["A learned potential took the relaxation's first steps, and DFT finished it. No distortion of lower symmetry was looked for, except any that an order of spins or orbitals brings, so the crystal may be unstable against one.", "The hull is built from a list of measured and predicted phases of these elements, in the same method. Most of those were relaxed by a learned potential and then loosely by DFT, which in a few left the potential's cell as it was.", "In our tests the cohesive energies of 22 transition metals missed by 0.4 eV per atom on average, and a compound carries its elements' errors in proportion.", "A label such as Y1 counts that element's sites, in the structure's order.", "The formation energy is relative to hcp Y (ferromagnetic in r²SCAN, unlike the real metal; the moments lower that metal by about 40 meV per Y atom), diamond Si and N₂ molecules.", "Our list of phases has no other structure of this formula, so none was compared.", "The relaxed crystal is itself among the listed phases, one from the Materials Project.", "The gap in r²SCAN is typically 20 to 30% too narrow, by our tests."], "values": {"formation_energy_eV_per_atom": -1.534, "energy_above_hull_meV_per_atom": 0, "cohesive_energy_eV_per_atom": 6.19, "band_gap_eV": 3.5, "gap_is_direct": false, "least_direct_gap_eV": 3.53, "density_g_per_cm3": 4.12, "volume_Å3_per_atom": 11.88, "magnetic_order": "none", "dimensions_of_bonding": 3, "is_polar": true, "nearest_neighbours_Å": {"Si–N": 1.67, "Y–N": 2.34}, "neighbours": {"Y1": "8 N (4 at 2.50 and 4 at 2.55 Å), 4 Si at 3.08 Å and 4 Y at 3.63 Å [4 more Si at 3.49 Å]", "Y2": "8 N at 2.34 to 2.90 Å, 5 Si (1 at 2.79, 2 at 3.06 and 2 at 3.23 Å) and 2 Y at 3.63 Å [4 more Si at 3.55 to 3.58 Å]", "Si1": "4 N (1 at 1.67, 2 at 1.73 and 1 at 1.75 Å), 3 Y (1 at 2.79 and 2 at 3.06 Å) and 4 Si (2 at 2.94 and 2 at 3.04 Å) [SiN₄ tetrahedron, angles 104 to 116°]", "Si2": "4 N (1 at 1.70, 2 at 1.73 and 1 at 1.75 Å), 5 Si at 2.94 to 3.12 Å and 1 Y at 3.08 Å [SiN₄ tetrahedron, angles 101 to 114°]", "N1": "2 Si at 1.67 Å (170° apart) and 2 Y at 2.59 Å", "N2": "3 Si at 1.75 Å and 1 Y at 2.71 Å", "N3": "2 Si at 1.73 Å (117° apart) and 3 Y (1 at 2.55, 1 at 2.57 and 1 at 2.90 Å)", "N4": "2 Si at 1.70 and 1.73 Å (131° apart) and 2 Y at 2.34 and 2.50 Å"}, "lowest_mixture_of_other_formulas": [{"formula": "YSi3N5", "space_group": "P2_12_12_1", "share_of_atoms": 0.9, "formation_energy_eV_per_atom": -1.438, "structure_is_by_analogy": true}, {"formula": "YN", "space_group": "Fm-3m", "share_of_atoms": 0.1, "formation_energy_eV_per_atom": -1.959, "structure_is_from": "the Materials Project"}], "energy_above_that_mixture_meV_per_atom": -44}, "structure": {"cell": {"a": 9.9, "c": 4.85}, "sites": [["Y", "2a", 0, 0, 0], ["Y", "4c", 0.1826, 0.6826, 0.0128], ["Si", "4c", 0.3809, 0.8809, 0.07], ["Si", "8d", 0.0798, 0.2083, 0.5579], ["N", "2b", 0.5, 0, 0.1012], ["N", "4c", 0.3476, 0.8476, 0.7218], ["N", "8d", 0.0791, 0.2235, 0.2036], ["N", "8d", 0.0793, 0.8189, 0.6799]], "relaxed_in": "r²SCAN", "before_relaxation": {"source": "a calculated one from the Materials Project", "space_group": "P4bm", "cell": {"a": 9.9, "c": 4.851}, "sites": [["Y", "2a", 0, 0, 0], ["Y", "4c", 0.1825, 0.6825, 0.0123], ["Si", "4c", 0.3809, 0.8809, 0.0695], ["Si", "8d", 0.0799, 0.2082, 0.5576], ["N", "2b", 0.5, 0, 0.1], ["N", "4c", 0.3475, 0.8475, 0.7215], ["N", "8d", 0.0791, 0.2236, 0.2034], ["N", "8d", 0.0792, 0.8188, 0.6793]]}}, "notes_on_the_results": {"notes": ["Through its 8 N, Y1 shares faces with 4 Y, edges with 4 Si, and corners with 8 Si. Through its 8 N, Y2 shares faces with 2 Y and 1 Si, edges with 4 Si, and corners with 5 Y and 6 Si. Through its 4 N, Si1 shares a face with 1 Y, edges with 2 Y, and corners with 2 Y and 5 Si (Si–N–Si 117 to 170°). Through its 4 N, Si2 shares edges with 2 Y, and corners with 4 Y and 5 Si (Si–N–Si 116 to 131°).", "No moments survive from a start with parallel spins.", "The band gap is indirect, from Z to Γ. The least direct gap lies at Z."]}, "run_times": {"relaxation_and_ground_state": ["The learned potential PET-MAD, first guess at the structure, which DFT may not use (40 atoms): 16 s on 4 vCPUs (Intel Xeon).", "r²SCAN single point, 2 runs (40 atoms): 35 s (24 k-points, spin-polarised) and 70 s (80 k-points) on 4 vCPUs (Intel Xeon).", "r²SCAN relaxation (40 atoms, 24 k-points, 5 steps): 35 s on 4 vCPUs (Intel Xeon 6975P-C).", "r²SCAN single point with band energies, 2 runs (40 atoms, 24 k-points): 17 s (bands at 6 k-points) and 35 s (bands at 40 k-points) on 4 vCPUs (AMD EPYC).", "Together these used 14 vCPU-minutes."]}}